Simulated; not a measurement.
{"series": "Core levels after adsorption of compounds of Ru on Ru(0001), with a quarter layer of O in hcp hollows (2×2)", "what_changes": "the ligands", "about": "These values are gathered from the members' own records, and the series may have further members that aren't given here. A pair of members is compared in the methods that have both. The methods disagree on it if two put it in opposite orders, each by more than any stated margin, and it's otherwise too close to tell if one is within that margin. Signs are counted likewise. A percentage is null where the mean size is within the margin. Agreement between methods doesn't show that they're right.", "quantities": [{"quantity": "Ru 3d5/2 binding energy from the Fermi level, in eV", "methods_and_checks": ["Plane-wave PAW DFT in VASP 6.6.1, as the difference of total energies with and without a core hole, corrected on a surface for the hole's periodic images. Each functional takes the same structure, which r²SCAN+rVV10 in our DFT code relaxed, mostly from a learned potential's proposal. Each element's binding energies are tied to one measured line, so the functionals' agreement on their size shows little, and it's their changes between members that test them. The runs have a frozen core, and on our test molecules r²SCAN's 2p shifts of Al, Si, P and S were on average 6 to 7% larger than all-electron PySCF's, by up to 0.6 eV, and some metals' were off by as large a share or more. A small shift whose initial- and final-state parts nearly cancel can be off by a larger one. A member with unlike atoms of an element gives the sort that its note names. Unless the quantity names an element, that atom can be of another element from one member to the next, as the one that binds comes first. Outside metals each face has its own zero, its vacuum level, so a change of binding energy between faces includes that of their potentials, and spectra wouldn't show it as it stands. Members can differ in their site and coverage, and their own records have the known errors."], "members": [{"member": "RuO4", "note": "3d5/2 of Ru in RuO4, bonded to 4 O; its own record has a doubt; its sort is unchecked against measurements", "r²SCAN": 281.41, "RPBE": 281.18, "PBEsol": 281.14}, {"member": "RuCp2", "note": "3d5/2 of Ru in RuCp2, bonded to 10 C; its sort is unchecked against measurements", "r²SCAN": 280.23, "RPBE": 280.21, "PBEsol": 280.1}, {"member": "Ru(chd)(CO)3", "note": "3d5/2 of Ru in Ru(chd)(CO)3, bonded to 7 C, and to 3 Ru of the surface; its sort is unchecked against measurements", "r²SCAN": 280.71, "RPBE": 280.68, "PBEsol": 280.61}, {"member": "RuCpEt(CO)2", "note": "3d5/2 of Ru in RuCpEt(CO)2, bonded to 8 C; its sort is unchecked against measurements", "r²SCAN": 280.69, "RPBE": 280.64, "PBEsol": 280.6}, {"member": "Ru(dmbd)(CO)3", "note": "3d5/2 of Ru in Ru(dmbd)(CO)3, bonded to 7 C, and to 3 Ru of the surface; its sort is unchecked against measurements", "r²SCAN": 280.73, "RPBE": 280.7, "PBEsol": 280.62}, {"member": "Ru(C6H6)(chd)", "note": "3d5/2 of Ru in Ru(C6H6)(chd), bonded to H and 5 C, and to O and 3 Ru of the surface; its own record has a doubt; its sort is unchecked against measurements", "r²SCAN": 279.67, "RPBE": 279.69, "PBEsol": 279.66}, {"member": "Ru(EtCp)2", "note": "3d5/2 of Ru in Ru(EtCp)2, bonded to 10 C; its sort is unchecked against measurements", "r²SCAN": 280.14, "RPBE": 280.11, "PBEsol": 280.0}, {"member": "Ru(EtCp)(dmpd)", "note": "3d5/2 of Ru in Ru(EtCp)(dmpd), bonded to 10 C; its sort is unchecked against measurements", "r²SCAN": 280.63, "RPBE": 280.56, "PBEsol": 280.47}], "agreement": {"margin": 0.1, "all methods": {"on_each_member's_sign": {"agree": 8, "disagree": 0}, "on_each_pair's_order": {"agree": 21, "disagree": 0, "too_close_to_tell": 7}}, "RPBE against r²SCAN": {"on_each_member's_sign": {"agree": 8, "disagree": 0}, "on_each_pair's_order": {"agree": 21, "disagree": 0, "too_close_to_tell": 7}, "mean_difference": -0.055, "mean_absolute_difference_as_percent_of_the_mean_size": 0.0, "mean_absolute_difference_in_changes_between_members_as_percent_of_their_mean_size": 12.4}, "PBEsol against r²SCAN": {"on_each_member's_sign": {"agree": 8, "disagree": 0}, "on_each_pair's_order": {"agree": 21, "disagree": 0, "too_close_to_tell": 7}, "mean_difference": -0.126, "mean_absolute_difference_as_percent_of_the_mean_size": 0.0, "mean_absolute_difference_in_changes_between_members_as_percent_of_their_mean_size": 13.9}}}, {"quantity": "shift of the named atom's line from the free molecule's, in eV", "methods_and_checks": ["Plane-wave PAW DFT in VASP 6.6.1, as the difference of total energies with and without a core hole, corrected on a surface for the hole's periodic images. Each functional takes the same structure, which r²SCAN+rVV10 in our DFT code relaxed, mostly from a learned potential's proposal. Each element's binding energies are tied to one measured line, so the functionals' agreement on their size shows little, and it's their changes between members that test them. The runs have a frozen core, and on our test molecules r²SCAN's 2p shifts of Al, Si, P and S were on average 6 to 7% larger than all-electron PySCF's, by up to 0.6 eV, and some metals' were off by as large a share or more. A small shift whose initial- and final-state parts nearly cancel can be off by a larger one. A member with unlike atoms of an element gives the sort that its note names. Unless the quantity names an element, that atom can be of another element from one member to the next, as the one that binds comes first. Outside metals each face has its own zero, its vacuum level, so a change of binding energy between faces includes that of their potentials, and spectra wouldn't show it as it stands. Members can differ in their site and coverage, and their own records have the known errors."], "members": [{"member": "RuO4", "note": "3d5/2 of Ru in RuO4, bonded to 4 O; counted from free RuO4's Ru bonded to 4 O; its own record has a doubt; its sort is unchecked against measurements", "r²SCAN": -9.03, "RPBE": -8.68, "PBEsol": -8.4}, {"member": "RuCp2", "note": "3d5/2 of Ru in RuCp2, bonded to 10 C; counted from free RuCp2's Ru bonded to 10 C; its sort is unchecked against measurements", "r²SCAN": -0.32, "RPBE": -0.43, "PBEsol": -0.32}, {"member": "Ru(chd)(CO)3", "note": "3d5/2 of Ru in Ru(chd)(CO)3, bonded to 7 C, and to 3 Ru of the surface; counted from free Ru(chd)(CO)3's Ru bonded to 7 C; its sort is unchecked against measurements", "r²SCAN": -1.5, "RPBE": -1.52, "PBEsol": -1.33}, {"member": "RuCpEt(CO)2", "note": "3d5/2 of Ru in RuCpEt(CO)2, bonded to 8 C; counted from free RuCpEt(CO)2's Ru bonded to 8 C; its sort is unchecked against measurements", "r²SCAN": -1.37, "RPBE": -1.4, "PBEsol": -1.17}, {"member": "Ru(dmbd)(CO)3", "note": "3d5/2 of Ru in Ru(dmbd)(CO)3, bonded to 7 C, and to 3 Ru of the surface; counted from free Ru(dmbd)(CO)3's Ru bonded to 7 C; its sort is unchecked against measurements", "r²SCAN": -1.47, "RPBE": -1.49, "PBEsol": -1.29}, {"member": "Ru(C6H6)(chd)", "note": "3d5/2 of Ru in Ru(C6H6)(chd), bonded to H and 5 C, and to O and 3 Ru of the surface; counted from free Ru(C6H6)(chd)'s Ru bonded to 10 C; its own record has a doubt; its sort is unchecked against measurements", "r²SCAN": -0.46, "RPBE": -0.58, "PBEsol": -0.37}, {"member": "Ru(EtCp)2", "note": "3d5/2 of Ru in Ru(EtCp)2, bonded to 10 C; counted from free Ru(EtCp)2's Ru bonded to 10 C; its sort is unchecked against measurements", "r²SCAN": -0.13, "RPBE": -0.24, "PBEsol": -0.12}, {"member": "Ru(EtCp)(dmpd)", "note": "3d5/2 of Ru in Ru(EtCp)(dmpd), bonded to 10 C; counted from free Ru(EtCp)(dmpd)'s Ru bonded to 10 C; its sort is unchecked against measurements", "r²SCAN": 0.23, "RPBE": 0.08, "PBEsol": 0.24}], "agreement": {"margin": 0.1, "all methods": {"on_each_member's_sign": {"agree": 7, "disagree": 0, "too_close_to_tell": 1}, "on_each_pair's_order": {"agree": 25, "disagree": 0, "too_close_to_tell": 3}}, "RPBE against r²SCAN": {"on_each_member's_sign": {"agree": 7, "disagree": 0, "too_close_to_tell": 1}, "on_each_pair's_order": {"agree": 26, "disagree": 0, "too_close_to_tell": 2}, "mean_difference": -0.0263, "mean_absolute_difference_as_percent_of_the_mean_size": 6.3, "mean_absolute_difference_in_changes_between_members_as_percent_of_their_mean_size": 5.7}, "PBEsol against r²SCAN": {"on_each_member's_sign": {"agree": 8, "disagree": 0}, "on_each_pair's_order": {"agree": 25, "disagree": 0, "too_close_to_tell": 3}, "mean_difference": 0.161, "mean_absolute_difference_as_percent_of_the_mean_size": 8.9, "mean_absolute_difference_in_changes_between_members_as_percent_of_their_mean_size": 7.8}}}, {"quantity": "O 1s binding energy from the Fermi level, in eV", "methods_and_checks": ["Plane-wave PAW DFT in VASP 6.6.1, as the difference of total energies with and without a core hole, corrected on a surface for the hole's periodic images. Each functional takes the same structure, which r²SCAN+rVV10 in our DFT code relaxed, mostly from a learned potential's proposal. Each element's binding energies are tied to one measured line, so the functionals' agreement on their size shows little, and it's their changes between members that test them. The runs have a frozen core, and on our test molecules r²SCAN's 2p shifts of Al, Si, P and S were on average 6 to 7% larger than all-electron PySCF's, by up to 0.6 eV, and some metals' were off by as large a share or more. A small shift whose initial- and final-state parts nearly cancel can be off by a larger one. A member with unlike atoms of an element gives the sort that its note names. Unless the quantity names an element, that atom can be of another element from one member to the next, as the one that binds comes first. Outside metals each face has its own zero, its vacuum level, so a change of binding energy between faces includes that of their potentials, and spectra wouldn't show it as it stands. Members can differ in their site and coverage, and their own records have the known errors."], "members": [{"member": "RuO4", "note": "1s of O in RuO4, bonded to Ru, and to 3 Ru of the surface; its own record has a doubt; its sort is unchecked against measurements", "r²SCAN": 530.29, "RPBE": 530.41, "PBEsol": 530.68}, {"member": "Ru(chd)(CO)3", "note": "1s of O in Ru(chd)(CO)3, bonded to C, and to Ru of the surface; its sort is unchecked against measurements", "r²SCAN": 531.07, "RPBE": 531.09, "PBEsol": 531.23}, {"member": "RuCpEt(CO)2", "note": "1s of O in RuCpEt(CO)2, bonded to C, and to Ru of the surface; its sort is unchecked against measurements", "r²SCAN": 531.13, "RPBE": 531.12, "PBEsol": 531.27}, {"member": "Ru(dmbd)(CO)3", "note": "1s of O in Ru(dmbd)(CO)3, bonded to C, and to Ru of the surface; its sort is unchecked against measurements", "r²SCAN": 531.11, "RPBE": 531.11, "PBEsol": 531.27}], "agreement": {"margin": 0.1, "all methods": {"on_each_member's_sign": {"agree": 4, "disagree": 0}, "on_each_pair's_order": {"agree": 3, "disagree": 0, "too_close_to_tell": 3}}, "RPBE against r²SCAN": {"on_each_member's_sign": {"agree": 4, "disagree": 0}, "on_each_pair's_order": {"agree": 3, "disagree": 0, "too_close_to_tell": 3}, "mean_difference": 0.0325, "mean_absolute_difference_as_percent_of_the_mean_size": 0.0, "mean_absolute_difference_in_changes_between_members_as_percent_of_their_mean_size": 16.0}, "PBEsol against r²SCAN": {"on_each_member's_sign": {"agree": 4, "disagree": 0}, "on_each_pair's_order": {"agree": 3, "disagree": 0, "too_close_to_tell": 3}, "mean_difference": 0.212, "mean_absolute_difference_as_percent_of_the_mean_size": 0.0, "mean_absolute_difference_in_changes_between_members_as_percent_of_their_mean_size": 29.3}}}, {"quantity": "shift from the substrate's own line, of a surface atom that the species has changed, in eV", "methods_and_checks": ["Plane-wave PAW DFT in VASP 6.6.1, as the difference of total energies with and without a core hole, corrected on a surface for the hole's periodic images. Each functional takes the same structure, which r²SCAN+rVV10 in our DFT code relaxed, mostly from a learned potential's proposal. Each element's binding energies are tied to one measured line, so the functionals' agreement on their size shows little, and it's their changes between members that test them. The runs have a frozen core, and on our test molecules r²SCAN's 2p shifts of Al, Si, P and S were on average 6 to 7% larger than all-electron PySCF's, by up to 0.6 eV, and some metals' were off by as large a share or more. A small shift whose initial- and final-state parts nearly cancel can be off by a larger one. A member with unlike atoms of an element gives the sort that its note names. Unless the quantity names an element, that atom can be of another element from one member to the next, as the one that binds comes first. Outside metals each face has its own zero, its vacuum level, so a change of binding energy between faces includes that of their potentials, and spectra wouldn't show it as it stands. Members can differ in their site and coverage, and their own records have the known errors."], "members": [{"member": "RuO4", "note": "3d5/2 of surface Ru bonded to O and 9 Ru, and to O of the species; its own record has a doubt; its sort is unchecked against measurements", "r²SCAN": 0.26, "RPBE": 0.24, "PBEsol": 0.24}, {"member": "RuCp2", "note": "3d5/2 of surface Ru bonded to H and 9 Ru, and to C of the species; its sort is unchecked against measurements", "r²SCAN": -0.4, "RPBE": -0.37, "PBEsol": -0.34}, {"member": "Ru(chd)(CO)3", "note": "3d5/2 of surface Ru bonded to 9 Ru, and to O and C of the species; its sort is unchecked against measurements", "r²SCAN": -0.17, "RPBE": -0.15, "PBEsol": -0.14}, {"member": "RuCpEt(CO)2", "note": "3d5/2 of surface Ru bonded to 9 Ru, and to O and C of the species; its sort is unchecked against measurements", "r²SCAN": -0.21, "RPBE": -0.19, "PBEsol": -0.17}, {"member": "Ru(dmbd)(CO)3", "note": "3d5/2 of surface Ru bonded to 9 Ru, and to O and C of the species; its sort is unchecked against measurements", "r²SCAN": -0.16, "RPBE": -0.15, "PBEsol": -0.14}, {"member": "Ru(C6H6)(chd)", "note": "3d5/2 of surface Ru bonded to O and 9 Ru, and to Ru of the species; its own record has a doubt; its sort is unchecked against measurements", "r²SCAN": 0.06, "RPBE": 0.06, "PBEsol": 0.07}, {"member": "Ru(EtCp)2", "note": "3d5/2 of surface Ru bonded to H and 9 Ru, and to C of the species; its sort is unchecked against measurements", "r²SCAN": -0.39, "RPBE": -0.36, "PBEsol": -0.34}, {"member": "Ru(EtCp)(dmpd)", "note": "3d5/2 of surface Ru bonded to 9 Ru, and to C of the species; its sort is unchecked against measurements", "r²SCAN": -0.41, "RPBE": -0.38, "PBEsol": -0.35}], "agreement": {"margin": 0.1, "all methods": {"on_each_member's_sign": {"agree": 7, "disagree": 0, "too_close_to_tell": 1}, "on_each_pair's_order": {"agree": 22, "disagree": 0, "too_close_to_tell": 6}}, "RPBE against r²SCAN": {"on_each_member's_sign": {"agree": 7, "disagree": 0, "too_close_to_tell": 1}, "on_each_pair's_order": {"agree": 22, "disagree": 0, "too_close_to_tell": 6}, "mean_difference": 0.015, "mean_absolute_difference_as_percent_of_the_mean_size": 7.8, "mean_absolute_difference_in_changes_between_members_as_percent_of_their_mean_size": 7.3}, "PBEsol against r²SCAN": {"on_each_member's_sign": {"agree": 7, "disagree": 0, "too_close_to_tell": 1}, "on_each_pair's_order": {"agree": 22, "disagree": 0, "too_close_to_tell": 6}, "mean_difference": 0.0312, "mean_absolute_difference_as_percent_of_the_mean_size": 14.1, "mean_absolute_difference_in_changes_between_members_as_percent_of_their_mean_size": 11.8}}}, {"quantity": "C 1s binding energy from the Fermi level, in eV", "methods_and_checks": ["Plane-wave PAW DFT in VASP 6.6.1, as the difference of total energies with and without a core hole, corrected on a surface for the hole's periodic images. Each functional takes the same structure, which r²SCAN+rVV10 in our DFT code relaxed, mostly from a learned potential's proposal. Each element's binding energies are tied to one measured line, so the functionals' agreement on their size shows little, and it's their changes between members that test them. The runs have a frozen core, and on our test molecules r²SCAN's 2p shifts of Al, Si, P and S were on average 6 to 7% larger than all-electron PySCF's, by up to 0.6 eV, and some metals' were off by as large a share or more. A small shift whose initial- and final-state parts nearly cancel can be off by a larger one. A member with unlike atoms of an element gives the sort that its note names. Unless the quantity names an element, that atom can be of another element from one member to the next, as the one that binds comes first. Outside metals each face has its own zero, its vacuum level, so a change of binding energy between faces includes that of their potentials, and spectra wouldn't show it as it stands. Members can differ in their site and coverage, and their own records have the known errors."], "members": [{"member": "RuCp2", "note": "1s of C in RuCp2, bonded to H, 2 C and Ru, and to Ru of the surface; its sort is unchecked against measurements", "r²SCAN": 284.5, "RPBE": 284.56, "PBEsol": 284.62}, {"member": "Ru(chd)(CO)3", "note": "1s of C in Ru(chd)(CO)3, bonded to O and Ru, and to 3 Ru of the surface; its sort is unchecked against measurements", "r²SCAN": 285.47, "RPBE": 285.47, "PBEsol": 285.67}, {"member": "RuCpEt(CO)2", "note": "1s of C in RuCpEt(CO)2, bonded to O and Ru, and to 3 Ru of the surface; its sort is unchecked against measurements", "r²SCAN": 285.48, "RPBE": 285.46, "PBEsol": 285.66}, {"member": "Ru(dmbd)(CO)3", "note": "1s of C in Ru(dmbd)(CO)3, bonded to O and Ru, and to 3 Ru of the surface; its sort is unchecked against measurements", "r²SCAN": 285.45, "RPBE": 285.45, "PBEsol": 285.65}, {"member": "Ru(C6H6)(chd)", "note": "1s of C in Ru(C6H6)(chd), bonded to H, 2 C and Ru; its own record has a doubt; its sort is unchecked against measurements", "r²SCAN": 284.31, "RPBE": 284.33, "PBEsol": 284.38}, {"member": "Ru(EtCp)2", "note": "1s of C in Ru(EtCp)2, bonded to H, 2 C and Ru, and to Ru of the surface; its sort is unchecked against measurements", "r²SCAN": 284.45, "RPBE": 284.5, "PBEsol": 284.56}, {"member": "Ru(EtCp)(dmpd)", "note": "1s of C in Ru(EtCp)(dmpd), bonded to 2 H, C and Ru, and to Ru of the surface; its sort is unchecked against measurements", "r²SCAN": 284.04, "RPBE": 284.1, "PBEsol": 284.14}], "agreement": {"margin": 0.1, "all methods": {"on_each_member's_sign": {"agree": 7, "disagree": 0}, "on_each_pair's_order": {"agree": 17, "disagree": 0, "too_close_to_tell": 4}}, "RPBE against r²SCAN": {"on_each_member's_sign": {"agree": 7, "disagree": 0}, "on_each_pair's_order": {"agree": 17, "disagree": 0, "too_close_to_tell": 4}, "mean_difference": 0.0243, "mean_absolute_difference_as_percent_of_the_mean_size": 0.0, "mean_absolute_difference_in_changes_between_members_as_percent_of_their_mean_size": 5.4}, "PBEsol against r²SCAN": {"on_each_member's_sign": {"agree": 7, "disagree": 0}, "on_each_pair's_order": {"agree": 17, "disagree": 0, "too_close_to_tell": 4}, "mean_difference": 0.14, "mean_absolute_difference_as_percent_of_the_mean_size": 0.0, "mean_absolute_difference_in_changes_between_members_as_percent_of_their_mean_size": 8.6}}}]}